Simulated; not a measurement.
{"formula": "CuAl2", "space_group": "Pnma", "property": "electric field gradients and quadrupole couplings", "method": {"name": "r²SCAN", "program": "dft", "known_error": "In our tests on 74 crystals, 83 quadrupole couplings of various elements lay typically 10% from the measured ones, and within 25% four times in five, though small ones can be far off."}, "notes": ["The gradients are for atoms at rest. Vzz is the tensor's principal value of largest size. A coupling is the size of eQVzz/h, for the isotope's tabulated quadrupole moment Q (Stone, IAEA, INDC(NDS)-0833, 2021). A site's number counts its element's sites in the structure's order."], "caution": "Some of these results are doubtful; see the notes after them.", "values": {"sites": {"Cu": {"Vzz_1e21_V_per_m2": -1.73, "asymmetry": 0.89, "Vzz_axis": "towards a neighbouring Al", "isotope": "63Cu", "quadrupole_coupling_size_MHz": 9.19, "highest_NQR_line_MHz": 5.17}, "Al1": {"Vzz_1e21_V_per_m2": -0.46, "asymmetry": 0.82, "isotope": "27Al", "quadrupole_coupling_size_MHz": 1.63, "highest_NQR_line_MHz": 0.444}, "Al2": {"Vzz_1e21_V_per_m2": 1.03, "asymmetry": 0.84, "isotope": "27Al", "quadrupole_coupling_size_MHz": 3.64, "highest_NQR_line_MHz": 0.988}}}, "structure": {"cell": {"a": 6.119, "b": 3.834, "c": 7.455}, "sites": [["Cu", "4c", 0.2526, 0.25, 0.1443], ["Al", "4c", 0.0471, 0.25, 0.833], ["Al", "4c", 0.1491, 0.25, 0.4543]], "relaxed_in": "r²SCAN", "starting_structure": "a calculated one from the Alexandria database"}, "ground_state": {"method": "r²SCAN", "program": "dft", "energy_above_hull_meV_per_atom": 115, "magnetic_order": "none"}, "notes_on_the_results": {"notes": ["At Cu, a coarser mesh of k-points changes the gradient by 11%.", "By Löwdin's projections, Cu's d orbitals hold 9.68 electrons, and dxy + dx²−y² − (dxz + dyz)/2 − dz² is +0.02, with z along the axis of Vzz. These counts move charge from anions to cations, so they compare only between sites with like neighbours, and to about 0.03 electron. A positive imbalance makes Vzz more positive, but uneven p orbitals, which aren't counted, often outweigh it.", "At Al1 and Al2, a coarser mesh of k-points may change the gradient by up to a quarter, or by 0.04 × 10²¹ V/m² where it is small.", "Where the asymmetry is near 1, Vzz's sign and axis say little.", "The remaining notes are on the crystal's structure and ground state.", "The crystal lies 115 meV per atom above another structure of this formula, one from the Materials Project in space group Fm-3m."]}, "run_times": {"this_property": ["r²SCAN single point with electric field gradients (12 atoms, 1,120 k-points): 11 s on 16 vCPUs (AMD EPYC).", "r²SCAN single point with electric field gradients (12 atoms, 500 k-points): 16 s on 4 vCPUs (AMD EPYC).", "r²SCAN single point (12 atoms, 500 k-points): 24 s on 4 vCPUs (AMD EPYC).", "Together these used 5.6 vCPU-minutes."]}}